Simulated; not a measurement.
{"formula": "K3Sr2PuO6", "space_group": "C2/m", "property": "Bader charges", "method": {"name": "r²SCAN+U (U = 1 eV on Pu), with Bader's analysis of the density", "program": "our DFT code", "known_error": "In our tests on over 100 crystals, our DFT code's and VASP's mean charges of an element differed by 0.01 e in the median, and by about 0.3 e at most, in perchlorates, where our DFT code's match a calculation with all the electrons."}, "notes": ["A Bader charge is not an oxidation state: in a salt it's usually smaller, and in an alloy it also counts how the atoms share the space.", "Our own script averages the atoms' charges, and gives any maximum of the density on a bond between two like atoms of a non-metal or metalloid to those atoms.", "The values leave out spin–orbit coupling.", "The remaining notes are on the crystal's structure and ground state.", "r²SCAN+U can choose the wrong magnetic order, or give one to a crystal that really has none."], "caution": "The crystal's structure or ground state is in some doubt; see the notes after the results.", "structure": {"cell": {"a": 6.264, "b": 10.842, "c": 6.526, "beta": 108.82}, "sites": [["K", "2a", 0, 0, 0], ["K", "4g", 0, 0.3329, 0], ["Sr", "4h", 0, 0.1667, 0.5], ["Pu", "2d", 0, 0.5, 0.5], ["O", "4i", 0.2745, 0, 0.6923], ["O", "8j", 0.2104, 0.3545, 0.6942]], "relaxed_in": "r²SCAN+U (U = 1 eV on Pu)", "starting_structure": "a calculated one from the Alexandria database"}, "values": {"mean_charges_e": {"K": 0.81, "Sr": 1.56, "Pu": 2.51, "O": -1.35}, "mean_basin_volumes_Å3": {"K": 19.7, "Sr": 17.2, "Pu": 15.1, "O": 16.8}}, "ground_state": {"method": "r²SCAN+U", "program": "our DFT code", "energy_above_hull_meV_per_atom": 0, "magnetic_order": "ferromagnetic", "kind_of_order_is_decided_in_this_method": false}, "notes_on_the_results": {"notes": ["The remaining notes are on the crystal's structure and ground state.", "The ground state's moments on plutonium are the spins alone, without the orbital moments that spin–orbit coupling brings. The real moments on plutonium, and their order, may be quite different, or they may vanish.", "The magnetic order is undecided, since the lowest states are too close to rank with confidence."]}, "run_times": {"this_property": ["Our DFT code, r²SCAN+U single point with Bader charges (12 atoms, 192 k-points, spin-polarised): 53 s on 16 vCPUs (Intel Xeon)."]}}